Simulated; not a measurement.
{"property": "how strain changes a hop's barrier", "host": "polar orthorhombic HfO2", "formula": "HfO2", "defect": "N on a site of O paired with a vacancy of O", "symbol": "N_O–v_O", "method": "Plane-wave PAW DFT, in a supercell of 144 sites with one k-point away from Γ, Gaussian smearing of 0.01 eV and no symmetry, at 0 K and without vibrations, dispersion or spin–orbit coupling. The starts are the lowest form and the highest saddle of the lowest path for long-range travel that a search with elastic bands had found in r²SCAN, without strain and with an older build. That path keeps the vacancy within 4.3 Å of the guest. r²SCAN relaxed the atoms to 0.005 eV/Å without strain, and to 0.01 at each strain of the series. The saddle, to twice those forces, came from a minimum-mode search that tested its curvature and order once but not its ends, and was mostly followed by relaxations across that mode and our own Newton steps along it. HSE06 and PBEsol each moved the atoms again, without strain. Each method has its own lattice and elastic constants, and its cutoff's middle is 570 eV in r²SCAN, 510 eV in HSE06 and 510 eV in PBEsol. Each relaxed cell was searched for lower electronic states. A strained one starts from the unstrained structure and magnetic order, so another form may come lower under strain. Dipoles come from the stress less the perfect supercell's, averaged over the defect's own symmetry. Charged formation energies have Kumagai and Oba's correction, with r²SCAN's static permittivity and its slope in the strain. Their dipoles take the band edge's own slope, in place of the program's estimated offset. A barrier is a plain difference of energies.", "known_error": "This kind missed its check against measurements. The main methods missed five measured migration volumes, all small, by 93% of their mean size on average. Only one was in a host with a gap, germanium, where r²SCAN has the right sign but over twice the size. No saddle's anisotropy was checked. A migration volume can depend on the supercell's size, mostly in oxides and Ge. In r²SCAN a larger supercell changed 13 of 77 migration volumes by over 10% and 0.5 Å³, with a median of 19% among those. Ten of them were among the 32 in oxides, and two among the five in Ge.", "definitions": "Strain and stress are positive in tension. The conventional cell's a lies along x and its b in the plane of x and y, and tensors are listed as xx, yy, zz, yz, xz and xy. The elastic dipole is minus the formation energy's slope in the strain, with the atoms' chemical potentials fixed. The relaxation volume is that energy's slope in the pressure, where 1 Å³ is 6.24 meV/GPa. It's the crystal's change of volume at a fixed number of sites. An atom's listed neighbours are only its nearest, and may leave out bonds that are over about a tenth longer. So these volumes and the series leave out the new site that a vacancy's atom may take elsewhere, which its formation volume and enthalpy would include. A charged defect's values depend on where its electrons go, and have the Fermi level tied to the valence band's top unless they name the conduction band. Where a strain splits either edge, dipoles and slopes take its mean. The barrier is the saddle's energy over the lowest form's, which needn't lie beside it, and leaves out the defect's formation. The migration dipole is the saddle's less the mean over the lowest form's orientations, and a positive migration volume means that pressure raises the barrier. Under biaxial strain the crystal is a film on the named plane with a free face, and under uniaxial stress a bar along the named direction with free sides, both by linear elasticity.", "notes": ["By the search, a change of spin on the way could lower the barrier.", "Another saddle on the path lay within 0.15 eV of this one, and could become the highest under strain.", "Another form lay within 0.15 eV of the lowest, and could fall below it under strain.", "Another path's top lay within 0.15 eV of this saddle, and could come lower under strain.", "This charge needn't be the stable one at a given Fermi level.", "Without strain, one such path runs only along one line, or any equivalent one, and the search found none as low that spreads further.", "In r²SCAN the search for lower electronic states lowered the saddle by 0.32 eV, and the values are for that lower state."], "host_crystal": {"space_group": "Pca2_1", "a_b_c_Å": {"r²SCAN": [5.246, 5.03, 5.059], "HSE06": [5.245, 5.034, 5.061], "PBEsol": [5.228, 5.018, 5.042]}, "volume_per_atom_Å3": {"r²SCAN": 11.12, "HSE06": 11.14, "PBEsol": 11.02}, "bulk_modulus_GPa": {"r²SCAN": 223, "HSE06": 222, "PBEsol": 222}, "elastic_constants_in_r²SCAN_GPa": {"C11": 391, "C12": 149, "C13": 112, "C22": 419, "C23": 134, "C33": 411, "C44": 98, "C55": 94, "C66": 138}, "band_gap_eV": {"r²SCAN": 4.94, "HSE06": 6.09, "PBEsol": 4.34}, "gap_under_pressure_meV_per_GPa": {"r²SCAN": 11.1, "HSE06": 8.8, "PBEsol": 11.4}}, "lowest_form": {"charge": -1, "net_spin_μB": 0, "structure_in_r²SCAN": {"point_group_within_0.1_Å": "1", "in_words": "One N has 4 Hf at 2.08 to 2.20 Å, and lies on a site of O, which in the perfect crystal has 4 neighbours at a mean 2.18 Å. A site of O, which in the perfect crystal has 4 neighbours at a mean 2.18 Å, is empty, with 4 Hf at 2.07 to 2.26 Å from its middle.", "nearest_atoms_Å": ["N -0.08 -0.01 -1.23", "Hf 1.42 -0.92 -0.05", "Hf -1.11 1.35 -0.03", "Hf -1.45 -0.94 -2.52", "Hf 1.14 1.36 2.44", "Hf 1.10 1.33 -2.52", "Hf -1.51 -0.99 2.50"]}, "Bader_charges_and_volumes_in_r²SCAN": "N -1.77 e and 13.0 Å³; the perfect host's Hf +2.74 e and 9.8 Å³; the perfect host's O -1.37 e and 11.8 Å³", "elastic_dipole_eV": {"r²SCAN": [-0.4, 3.6, -0.6, -0.6, -0.5, 1.5], "HSE06": [-0.5, 3.6, -0.5, -0.5, -0.6, 1.4], "PBEsol": [-0.5, 3.1, -0.9, -0.4, -0.3, 1.3]}, "relaxation_volume_Å3": {"r²SCAN": 0.5, "HSE06": 0.5, "PBEsol": 0.3}, "relaxation_volume_with_the_Fermi_level_at_the_conduction_band_Å3": {"r²SCAN": -1.3, "HSE06": -0.9, "PBEsol": -1.5}}, "saddle": {"charge": -1, "net_spin_μB": 0, "structure_in_r²SCAN": {"point_group_within_0.1_Å": "1", "in_words": "One N has 3 Hf at 1.99 to 2.12 Å, and lies 0.31 Å from a site of O, which in the perfect crystal has 3 neighbours at a mean 2.10 Å. One O lies between the sites, with 2 Hf at 1.97 to 2.05 Å and 1 Hf at 2.28 Å. A site of O, which in the perfect crystal has 3 neighbours at a mean 2.10 Å, is empty, with 1 Hf at 2.02 Å and 2 Hf at 2.24 to 2.28 Å from its middle. A site of O, which in the perfect crystal has 3 neighbours at a mean 2.10 Å, is empty, with 2 Hf at 2.03 to 2.09 Å and 1 Hf at 2.25 Å from its middle. The largest moments, in μB, are 0.34 on Hf, -0.24 on Hf, -0.22 on Hf and 0.16 on Hf.", "nearest_atoms_Å": ["O -0.38 0.16 -0.32", "N 1.46 -0.61 1.14", "Hf -1.81 1.32 -1.00", "Hf 0.54 1.12 1.53", "Hf 3.23 -1.47 1.59", "Hf 0.93 -1.36 -0.77", "Hf -2.02 -1.51 1.62", "Hf 0.62 1.23 -3.60"]}, "Bader_charges_and_volumes_in_r²SCAN": "N -1.68 e and 13.2 Å³; O -1.44 e and 12.7 Å³", "elastic_dipole_eV": {"r²SCAN": [-0.5, 5.3, 8.8, -4.4, 3.2, -4.9], "HSE06": [-0.8, 5.4, 8.6, -4.7, 2.8, -4.7], "PBEsol": [-0.8, 5.0, 6.9, -4.1, 4.3, -5.0]}, "relaxation_volume_Å3": {"r²SCAN": 3.2, "HSE06": 3.0, "PBEsol": 2.7}, "relaxation_volume_with_the_Fermi_level_at_the_conduction_band_Å3": {"r²SCAN": 1.4, "HSE06": 1.6, "PBEsol": 0.9}}, "hop": {"largest_moves_between_its_ends": "O by (-1.2, 0.0, 2.6) Å", "barrier_eV": {"r²SCAN": 2.71, "HSE06": 2.83, "PBEsol": 2.56}, "migration_dipole_eV": {"r²SCAN": [-0.1, 1.7, 9.4, -4.4, 3.2, -4.9], "HSE06": [-0.3, 1.8, 9.1, -4.7, 2.8, -4.7], "PBEsol": [-0.3, 1.9, 7.8, -4.1, 4.3, -5.0]}, "migration_volume_Å3": {"r²SCAN": 2.7, "HSE06": 2.6, "PBEsol": 2.4}, "slopes_of_the_barrier": {"meV_per_%_of_biaxial_strain": {"(0 0 1)": {"r²SCAN": 40, "HSE06": 38, "PBEsol": 34}}, "meV_per_%_of_strain_under_uniaxial_stress": {"[1 0 0]": {"r²SCAN": 22, "HSE06": 23, "PBEsol": 24}}}, "classical_rates_with_an_assumed_prefactor_of_1e13_per_s": {"at_400_°C": {"log10_of_hops_per_s": {"r²SCAN": -7.3, "HSE06": -8.2, "PBEsol": -6.2}, "factor_at_1_GPa_of_pressure": {"r²SCAN": 0.75, "HSE06": 0.76, "PBEsol": 0.77}, "range_of_the_methods_in_decades": 2.0}}}, "agreement_of_the_methods": "Each of the defect's volumes and slopes has 3 methods. Of the 6 that aren't close to zero, they agree on every sign, and their range is a median 15% of the largest size.", "series_in_r²SCAN": {"hydrostatic_pressure": {"volume_change_%": [-1.5, 0.0, 1.5], "pressure_GPa": [3.49, 0.0, -3.19], "lowest_form": {"mean_distance_from_N_to_its_4_nearest_Hf_Å": [2.115, 2.125, 2.134], "mean_distance_from_an_empty_site_of_O_to_its_neighbours_Å": [2.144, 2.159, 2.175]}, "saddle": {"mean_distance_from_N_to_its_3_nearest_Hf_Å": [2.048, 2.041, 2.037], "mean_distance_from_an_empty_site_of_O_to_its_neighbours_less_any_that_has_left_its_site_Å": [2.139, 2.152, 2.165]}, "barrier_eV": [2.763, 2.71, 2.651]}, "biaxial_strain_on_(0 0 1)": {"strain_%": [-2.0, -1.0, 0.0, 1.0, 2.0], "stress_GPa": [-10.48, -5.03, 0.0, 4.53, 8.4], "volume_change_per_unit_strain": 1.4, "lowest_form": {"mean_distance_from_N_to_its_4_nearest_Hf_Å": [2.106, 2.115, 2.125, 2.134, 2.144], "mean_distance_from_an_empty_site_of_O_to_its_neighbours_Å": [2.13, 2.145, 2.159, 2.174, 2.188]}, "saddle": {"mean_distance_from_N_to_its_3_nearest_Hf_Å": [2.056, 2.046, 2.041, 2.038, 2.037], "mean_distance_from_an_empty_site_of_O_to_its_neighbours_less_any_that_has_left_its_site_Å": [2.128, 2.14, 2.152, 2.164, 2.174]}, "barrier_eV": [2.603, 2.664, 2.71, 2.746, 2.777]}, "uniaxial_stress_along_[1 0 0]": {"strain_%": [-1.0, 0.0, 1.0], "stress_GPa": [-3.38, 0.0, 3.15], "volume_change_per_unit_strain": 0.52, "lowest_form": {"mean_distance_from_N_to_its_4_nearest_Hf_Å": [2.121, 2.125, 2.129], "mean_distance_from_an_empty_site_of_O_to_its_neighbours_Å": [2.153, 2.159, 2.166]}, "saddle": {"mean_distance_from_N_to_its_3_nearest_Hf_Å": [2.044, 2.041, 2.038], "mean_distance_from_an_empty_site_of_O_to_its_neighbours_less_any_that_has_left_its_site_Å": [2.149, 2.152, 2.155]}, "barrier_eV": [2.686, 2.71, 2.731]}}, "run_times": ["r²SCAN relaxation and search for lower states of the perfect supercell, in the DFT code (144 atoms): 171 s on 16 vCPUs (AMD EPYC).", "r²SCAN relaxation and search for lower states, in the DFT code (143 atoms): 408 s on 16 vCPUs (Intel Xeon 6975P-C).", "r²SCAN relaxations and searches for lower states under strain of the perfect supercell, in the DFT code, 3 runs (144 atoms): 252 to 462 s each on 16 vCPUs (AMD EPYC).", "r²SCAN relaxations and searches for lower states under strain, in the DFT code (143 atoms): 4,125 s on 16 vCPUs (Intel Xeon).", "r²SCAN saddle search and search for lower states, in the DFT code (143 atoms): 3,490 s on 16 vCPUs (Intel Xeon 6975P-C).", "r²SCAN saddle searches and searches for lower states under strain, in the DFT code (143 atoms): 2,328 s on 16 vCPUs (AMD EPYC).", "HSE06 relaxation and search for lower states of the perfect supercell, in the DFT code (144 atoms): 43 s on one H200.", "HSE06 relaxation and search for lower states, in the DFT code (143 atoms): 1,266 s on 16 vCPUs (AMD EPYC).", "HSE06 saddle search and search for lower states, in the DFT code (143 atoms): 3,390 s on 16 vCPUs (AMD EPYC).", "PBEsol relaxation and search for lower states of the perfect supercell, in the DFT code (144 atoms): 105 s on 8 vCPUs (AMD EPYC).", "PBEsol relaxation and search for lower states, in the DFT code (143 atoms): 175 s on 8 vCPUs (Intel Xeon).", "PBEsol saddle search and search for lower states, in the DFT code (143 atoms): 8,027 s on 8 vCPUs (Intel Xeon)."]}